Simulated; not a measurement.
{"formula": "NiPd3Ge4", "space_group": "Pm", "property": "orbital make-up of the electronic states", "method": {"name": "r²SCAN, with Löwdin's projections of the states", "program": "our DFT code", "known_error": "In our tests on 61 crystals, our DFT code and VASP agreed within 0.05 eV on a centre and 1 point on a share nine times in ten, but another choice of orbitals often changes a share by 10 to 60% of itself, and typically moves a centre by 0.1 eV, or by 0.3 for an early metal's d and 0.7 for a metal's p."}, "notes": ["Our DFT code projects the states on free atoms' orbitals, made orthogonal by Löwdin's method, and our own script averages over energy, so counts and shares are approximate.", "A shell's centre is the mean energy of the middle 80% of its filled states, over all its element's atoms, and its marks are the means around their 10% and 90% points. Its count includes its share of the bonds, so a formally empty shell has one too.", "Energies are from the Fermi level, and states are counted down to −12 eV, or −17 for Ge 4s and Ge 4p. A shell may have gaps between its marks, so its centre is a mean and needn't be a level. Weight in a distant band can pull a mark far out, and the centre too.", "Densities of states are of both spins, and are converged to about 5%, except beside narrow peaks and in dips. Those at the Fermi level are averaged over about 0.1 eV, so beside a steep edge they take in its tail.", "The rest of the states lies in shells that aren't named, such as most elements' outer s, or in no orbital, as between the atoms. Most metals' empty p shells aren't projected on, so their neighbours' counts and shares take in part of that weight."], "values": {"filled_shells": {"Ni 3d": {"electrons_per_atom": 8.9, "centre_eV": -2.37, "lower_mark_eV": -3.9, "upper_mark_eV": -1.3}, "Pd 4d": {"electrons_per_atom": 9.2, "centre_eV": -4.08, "lower_mark_eV": -6.1, "upper_mark_eV": -2.3}, "Ge 4s": {"electrons_per_atom": 1.5, "centre_eV": -9.0, "lower_mark_eV": -11.4, "upper_mark_eV": -2.7}, "Ge 4p": {"electrons_per_atom": 2.7, "centre_eV": -3.98, "lower_mark_eV": -7.7, "upper_mark_eV": -1.0}}, "states_at_the_fermi_level_per_eV_per_atom": 0.28, "mean_states_per_eV_per_atom_in_ranges_from_the_fermi_level": {"−1.5 to 0 eV": 0.37, "−0.3 to 0 eV": 0.27, "0 to 0.3 eV": 0.32, "0 to 1.5 eV": 0.36}, "shares_at_the_fermi_level_percent": {"Ge 4p": 43, "Pd 4d": 23, "Ni 3d": 17, "Ge 4s": 13, "the rest": 5}, "states_at_the_fermi_level_per_eV_per_atom_of_its_element": {"Ni 3d": 0.38, "Pd 4d": 0.17, "Ge 4s": 0.069, "Ge 4p": 0.24}}, "structure": {"cell": {"a": 5.67, "b": 3.536, "c": 6.165, "beta": 90.06}, "sites": [["Ni", "1a", 0, 0, 0], ["Pd", "1a", 0.4974, 0, 0.1125], ["Pd", "1b", 0.0079, 0.5, 0.6177], ["Pd", "1b", 0.5036, 0.5, 0.4974], ["Ge", "1a", 0.3117, 0, 0.7348], ["Ge", "1a", 0.8244, 0, 0.3753], ["Ge", "1b", 0.1779, 0.5, 0.2132], ["Ge", "1b", 0.7051, 0.5, 0.8952]], "relaxed_in": "r²SCAN", "starting_structure": "a calculated one from the Open Quantum Materials Database"}, "ground_state": {"method": "r²SCAN", "program": "our DFT code", "energy_above_hull_meV_per_atom": 17, "magnetic_order": "none"}, "notes_on_the_results": {"notes": ["Within 1.5 eV of the Fermi level the density of states, per eV and atom and averaged over about 0.1 eV, is highest (0.66) at the lower end of that range. Within 1.5 eV of the Fermi level it is lowest (0.26) at −0.30 eV."]}, "run_times": {"this_property": ["Our DFT code, r²SCAN single point with density of states (8 atoms, 360 k-points, 2,508-point k-mesh for the density of states): 59 s on 16 vCPUs (AMD EPYC)."]}}